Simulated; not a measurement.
{"formula": "NiCu2Au", "space_group": "P4/mmm", "property": "Mössbauer parameters", "of": {"nucleus": "197Au"}, "method": {"name": "r²SCAN", "program": "dft", "known_error": "Those of linear gold(I) were 11 to 38% too small, and those of square-planar gold(III) up to 1.9 mm/s off, most of all where the measured one is near zero."}, "notes": ["Spin–orbit coupling is left out, which can move the gradients at and beside Au. In our tests it moved some heavy elements' by next to nothing, and Bi's in Bi₂Se₃ by over half."], "structure": {"cell": {"a": 2.827, "c": 6.35}, "sites": [["Ni", "1a", 0, 0, 0], ["Cu", "2h", 0.5, 0.5, 0.2186], ["Au", "1b", 0, 0, 0.5]], "relaxed_in": "r²SCAN", "starting_structure": "a calculated one from the Alexandria database"}, "values": {"sites": {"Au": {"isomer_shift_mm_per_s": null, "quadrupole_splitting_mm_per_s": 0.12, "Vzz_1e21_V_per_m2": 1.17, "asymmetry": 0, "Vzz_axis": "along c"}}}, "ground_state": {"method": "r²SCAN", "program": "dft", "energy_above_hull_meV_per_atom": 78, "magnetic_order": "none"}, "notes_on_the_results": {"notes": ["The parameters are for atoms at rest. Velocities are for the γ ray of 77.3 keV. The splitting has the sign of eQVzz, for the ground level's tabulated quadrupole moment Q of +547 mb (Stone, IAEA, INDC(NDS)-0833, 2021).", "At Au the isomer shift comes out as +1.19 mm/s.", "By Löwdin's projections in the DFT code, Au's d orbitals hold 9.75 electrons, and dxy + dx²−y² − (dxz + dyz)/2 − dz² is −0.01, with z along the axis of Vzz. These counts move charge from anions to cations, so they compare only between sites with like neighbours, and to about 0.03 electron. A positive imbalance makes Vzz more positive, but uneven p orbitals, which aren't counted, often outweigh it.", "The isomer shift is against a source in Pt, from the density at the nucleus by a straight line that is fitted to the measured shifts of 12 sites. It misses those by nearly a fifth of their range, so the shift isn't given as a value."]}, "run_times": {"this_property": ["r²SCAN single point with electric field gradients (4 atoms, 19,200 k-points): 98 s on 4 vCPUs (Intel Xeon).", "r²SCAN single point with electric field gradients on a coarser k-mesh as a check (4 atoms, 7,744 k-points): 83 s on 4 vCPUs (Intel Xeon).", "r²SCAN single point (4 atoms, 4,046 k-points): 20 s on 4 vCPUs (AMD EPYC).", "Together these used 13 vCPU-minutes."]}}